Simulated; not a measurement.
{"formula": "Ca2MnIrO6", "space_group": "P2_1/c", "property": "relaxed structure and formation energy", "method": {"name": "r²SCAN+U (U = 1.7 eV on Mn)", "program": "our DFT code", "known_error": "On oxides and halides with a U in our tests, it missed measured formation enthalpies by 0.03 eV per atom and volumes by 1% on average. Its competing phases and elements may have used any of our builds. Put on one zero, their energies agreed within 0.13 meV per atom in nine of ten, but about one magnetic run in fifty ended in another state."}, "notes": ["A learned potential took the relaxation's first steps, and DFT finished it. No distortion of lower symmetry was looked for, except any that an order of spins or orbitals brings, so the crystal may be unstable against one.", "The values with spin–orbit coupling rest on a further run, with no atom moved and the spins started along c. All the others leave it out. In our tests on six compounds, our DFT code and VASP differed by 0.01 eV per atom on average in the coupling's effect on the formation energy.", "The hull is built from a list of measured and predicted phases of these elements, in the same method. Most of those were relaxed by a learned potential and then loosely by DFT, which in a few left the potential's cell as it was.", "The energies of the metals with a U, and of O₂, F₂ and Cl₂, each have a shift that is fitted to measured formation enthalpies.", "A label such as O1 counts that element's sites, in the structure's order.", "The formation energy is relative to fcc Ca, Mn's fitted energy, fcc Ir and O₂'s fitted energy.", "Our list of phases has no other structure of this formula, so none was compared.", "The magnetic orders were compared without spin–orbit coupling, which is strong on Ir, and can change which is lowest.", "r²SCAN+U can choose the wrong magnetic order, or give one to a crystal that really has none."], "caution": "Some of these results are doubtful; see the notes after them.", "values": {"formation_energy_eV_per_atom": -2.246, "energy_above_hull_meV_per_atom": 29, "band_gap_eV": 0.0, "states_at_fermi_level_per_eV_per_atom": 0.07, "unenhanced_sommerfeld_coefficient_mJ_per_K2_per_mol_of_atoms": 0.16, "density_g_per_cm3": 6.21, "volume_Å3_per_atom": 11.32, "magnetic_order": "ferrimagnetic", "kind_of_order_is_decided_in_this_method": false, "net_moment_μB_per_formula_unit": 2.0, "formation_energy_with_spin_orbit_eV_per_atom": -2.258, "band_gap_with_spin_orbit_eV": 0.0, "states_at_fermi_level_with_spin_orbit_per_eV_per_atom": 0.11, "dimensions_of_bonding": 3, "is_polar": false, "nearest_neighbours_Å": {"Ir–O": 1.92, "Mn–O": 1.93, "Ca–O": 2.3}, "neighbours": {"Ca": "8 O at 2.30 to 2.67 Å [1 more O at 3.17 Å]", "Mn": "6 O (2 at 1.93, 2 at 2.02 and 2 at 2.10 Å) [MnO₆ octahedron]", "Ir": "6 O (2 at 1.92, 2 at 1.99 and 2 at 2.01 Å) [IrO₆ octahedron]", "O1": "1 Mn at 1.93 Å, 1 Ir at 1.99 Å (Mn–O–Ir 148°) and 2 Ca at 2.30 and 2.36 Å", "O2": "1 Ir at 1.92 Å, 1 Mn at 2.10 Å and 3 Ca (1 at 2.32, 1 at 2.55 and 1 at 2.67 Å)", "O3": "1 Ir at 2.01 Å, 1 Mn at 2.02 Å (Ir–O–Mn 149°) and 3 Ca (1 at 2.33, 1 at 2.54 and 1 at 2.61 Å)"}, "shortest_distances_of_other_pairs_Å": {"Ca–Ir": 3.1, "Ca–Mn": 3.11, "Mn–Ir": 3.76, "Ca–Ca": 3.79}, "lowest_mixture_of_other_formulas": [{"formula": "Ca5Ir3O12", "space_group": "P-62m", "share_of_atoms": 0.4, "formation_energy_eV_per_atom": -2.248, "structure_is_from": "OQMD"}, {"formula": "Ca2Mn3O8", "space_group": "C2/m", "share_of_atoms": 0.26, "formation_energy_eV_per_atom": -2.432, "structure_is_from": "the Materials Project"}, {"formula": "CaIrO3", "space_group": "Cmcm", "share_of_atoms": 0.2, "formation_energy_eV_per_atom": -1.989, "structure_is_from": "the Materials Project"}, {"formula": "CaMn2O4", "space_group": "Pbcm", "share_of_atoms": 0.14, "formation_energy_eV_per_atom": -2.469}], "energy_above_that_mixture_meV_per_atom": 29}, "structure": {"cell": {"a": 5.368, "b": 5.608, "c": 9.175, "beta": 124.96}, "sites": [["Ca", "4e", 0.2643, 0.0597, 0.752], ["Mn", "2a", 0, 0, 0], ["Ir", "2d", 0.5, 0, 0.5], ["O", "4e", 0.1517, 0.0331, 0.2469], ["O", "4e", 0.2578, 0.6915, 0.0484], ["O", "4e", 0.3505, 0.2027, 0.0489]], "relaxed_in": "r²SCAN+U (U = 1.7 eV on Mn)", "before_relaxation": {"source": "a calculated one from the Materials Project", "space_group": "P2_1/c", "cell": {"a": 5.454, "b": 5.666, "c": 9.46, "beta": 125.01}, "sites": [["Ca", "4e", 0.2647, 0.0598, 0.7501], ["Mn", "2a", 0, 0, 0], ["Ir", "2d", 0.5, 0, 0.5], ["O", "4e", 0.1569, 0.0341, 0.2573], ["O", "4e", 0.2578, 0.6921, 0.051], ["O", "4e", 0.3662, 0.2086, 0.0529]]}}, "notes_on_the_results": {"notes": ["The states at the Fermi level are averaged over about 0.1 eV. Its bands overlap so little that this average may be what gives it most of them, so they and the Sommerfeld coefficient are only rough.", "Through its 8 O, Ca shares faces with 1 Mn and 1 Ir, edges with 4 Ca, 2 Mn and 2 Ir, and corners with 6 Ca, 1 Mn and 1 Ir. Through its 6 O, Mn shares faces with 2 Ca, edges with 4 Ca, and corners with 2 Ca and 6 Ir. Through its 6 O, Ir shares faces with 2 Ca, edges with 4 Ca, and corners with 2 Ca and 6 Mn.", "Occupations of the d shells' natural orbitals, out of 1 for each spin, with U = 1.7 eV on Mn: Mn, majority 0.99 × 3, 0.91, 0.55 and minority 0.22, 0.16, 0.10, 0.08, 0.07.", "The electrons with a U may settle in several states, and this is the lowest that a search found in this cell.", "It has no gap, as the valence and conduction bands overlap, by at least 0.04 eV.", "With spin–orbit coupling it has no gap, as the valence and conduction bands, of both spins together, touch. Without it there is none, as they overlap by at least 0.04 eV.", "The crystal comes out as a metal with its U, which suits insulators: a U favours moments, and an order of charges or orbitals that would open a gap can be missed."]}, "run_times": {"relaxation_and_ground_state": ["Our DFT code, r²SCAN+U single point, 4 runs (20 atoms, spin-polarised): from 11 s to 14 s (both of those: 24 k-points, light settings) on 4 vCPUs (AMD EPYC), summing to 50 s.", "Our DFT code, r²SCAN+U single point, 26 runs (spin-polarised): from 7 s (20 atoms, 90 k-points, light settings) to 55 s (40 atoms, 48 k-points, light settings) on 16 vCPUs, summing to 9.1 min.", "Our DFT code, r²SCAN+U search for the lowest filling of the orbitals, 2 runs (20 atoms, 12 k-points, spin-polarised, light settings): 11 to 37 s each on 4 vCPUs (AMD EPYC).", "Our DFT code, r²SCAN+U relaxation, 4 runs (spin-polarised): from 33 s (20 atoms, 90 k-points, 7 steps) to 1.8 min (40 atoms, 48 k-points, 7 steps) on 16 vCPUs (Intel Xeon), summing to 5.2 min.", "Our DFT code, r²SCAN+U single point with band energies, 4 runs (20 atoms, 200 k-points, spin-polarised): from 13 s (bands at 22 k-points) to 49 s (bands at 167 k-points) on 16 vCPUs, summing to 1.7 min.", "Our DFT code, r²SCAN+U single point with density of states (20 atoms, 96 k-points, 768-point k-mesh for the density of states, spin-polarised): 23 s on 16 vCPUs (AMD EPYC).", "Our DFT code, r²SCAN+U+SOC single point with density of states (20 atoms, 96 k-points, 768-point k-mesh for the density of states): 89 s on 16 vCPUs (AMD EPYC).", "Our DFT code, r²SCAN+U+SOC single point with band energies (20 atoms, 96 k-points, bands at 19 k-points): 26 s on 16 vCPUs (AMD EPYC).", "Together these used 5.0 vCPU-hours."]}}